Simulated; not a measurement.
{"formula": "CdSO4", "space_group": "Pmn2_1", "property": "refractive index and optical absorption", "method": {"name": "r²SCAN by independent particles, moved to HSE06's gap, without excitons, local fields, phonons or spin–orbit coupling", "program": "dft", "known_error": "In our tests on 54 crystals with direct gaps over 1.2 eV, it missed the refractive index measured below the gap by 3% on average, while Abbe numbers were about a quarter too high, and absorption near the edge was often only half the measured."}, "notes": ["The remaining notes are on the crystal's structure and ground state.", "The gap in r²SCAN is typically 20 to 30% too narrow, by our tests."], "structure": {"cell": {"a": 6.578, "b": 4.712, "c": 4.741}, "sites": [["Cd", "2a", 0, 0.1389, 0], ["S", "2a", 0, 0.666, 0.478], ["O", "2a", 0, 0.3593, 0.4181], ["O", "2a", 0, 0.7005, 0.7879], ["O", "4b", 0.1796, 0.8066, 0.3478]], "relaxed_in": "r²SCAN", "starting_structure": "a measured one from the Crystallography Open Database"}, "values": {"refractive_index_at_long_wavelengths": 1.71, "electronic_permittivity": 2.92, "refractive_index_at_589_nm": 1.72, "refractive_index_at_589_nm_by_polarisation": {"along a": 1.72, "along b": 1.72, "along c": 1.73}, "birefringence_at_long_wavelengths": 0.006, "birefringence_at_589_nm": 0.006, "abbe_number": 67, "onset_of_direct_absorption_at_1_per_μm_eV": 6.66, "onset_above_band_gap_eV": 1.4, "onset_of_direct_absorption_at_10_per_μm_eV": 7.18, "direct_absorption_at_589_nm_per_μm": 0, "efficiency_of_an_ideal_solar_cell_0.5_μm_thick_by_direct_absorption_percent": 0.0}, "ground_state": {"method": "r²SCAN", "program": "dft", "energy_above_hull_meV_per_atom": 0, "magnetic_order": "none"}, "notes_on_the_results": {"notes": ["Every transition is moved up by 1.26 eV, which makes the least direct gap 5.57 eV, as in HSE06. The band gap in HSE06 is 5.26 eV, and without phonons nothing is absorbed between the two.", "The transition across r²SCAN's least direct gap, at Γ, is forbidden or nearly so: its Kane energy 2|p|²/m is under 0.01 eV. The first transition at that point whose mean Kane energy is 1 eV or more lies 1.58 eV higher.", "Direct absorption that is under 1 per μm, but can still matter in a thick piece, begins at the least direct gap of 5.57 eV.", "Some polarisation reaches 1 per μm at 6.58 eV, and at 6.71 eV all of them do, a spread of 0.13 eV. By axis, it is first reached at 6.64 eV along a, 6.58 eV along b and 6.71 eV along c.", "Up to 13 eV, the mean ε₂, smoothed, has peaks of 2.1 at 7.7 eV, 1.5 at 9.4 eV and 4.4 at 11.9 eV.", "The onsets share the error of HSE06's gap. In our tests on crystals other than halides to which it gave 4 to 6 eV, HSE06 missed 14 measured band gaps by 0.4 eV on average, nearly always too narrow, and 28 edges of absorption by as much, either way."]}, "run_times": {"this_property": ["HSE06 single point with band energies (12 atoms, 32 k-points, bands at 1 k-point): 17 s on 16 vCPUs (AMD EPYC).", "r²SCAN single point with independent-particle optics, 2 runs (12 atoms, 120 k-points): 19 s (1 k-point for the optics, 21 empty bands) and 1.8 min (34 empty bands) on 4 vCPUs (AMD EPYC).", "Together these used 13 vCPU-minutes."]}}